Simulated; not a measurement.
{"formula": "ZnScInSe3", "space_group": "Cmcm", "property": "spin–orbit splittings at the band edges", "method": {"name": "r²SCAN with spin–orbit coupling", "program": "dft", "known_error": "In our tests on 11 semiconductors with no atom heavier than tellurium, r²SCAN's split-off energies were typically 5% under the measured ones (in Carrier and Wei, arXiv:cond-mat/0403409), while its gaps are usually too narrow, and its spin splittings have had only one test against measurement (Sakano et al., arXiv:1205.3005)."}, "notes": ["The bands, and so the gap, were made self-consistent with spin–orbit coupling, with no atom moved.", "The crystal has an inversion, which with time reversal keeps every level twofold, so no band's spins are split.", "Coordinates of k are in the reciprocal axes of the conventional cell.", "The remaining notes are on the crystal's structure and ground state.", "The gap in r²SCAN+rVV10 is typically 20 to 30% too narrow, by our tests."], "structure": {"cell": {"a": 3.919, "b": 14.25, "c": 10.356}, "sites": [["Zn", "4c", 0, 0.4607, 0.25], ["Sc", "4a", 0, 0, 0], ["In", "4c", 0, 0.7494, 0.25], ["Se", "4c", 0, 0.0669, 0.25], ["Se", "8f", 0, 0.3718, 0.0517]], "relaxed_in": "r²SCAN+rVV10", "starting_structure": "a calculated one from the Open Quantum Materials Database"}, "values": {"r²SCAN_gap_without_the_coupling_eV": 1.36, "r²SCAN_gap_with_the_coupling_eV": 1.33, "valence_top_at": "zone-boundary point k = (0, 1, 0)", "conduction_bottom_at": "near k = (0.5, 0.5, 0.46)", "valence_spin_splitting_meV": 0, "valence_spin_splitting_coefficient_α_eV_Å": 0, "conduction_spin_splitting_meV": 0, "conduction_spin_splitting_coefficient_α_eV_Å": 0}, "ground_state": {"method": "r²SCAN+rVV10", "program": "dft", "energy_above_hull_meV_per_atom": 64, "magnetic_order": "none"}, "notes_on_the_results": {"notes": ["Without the coupling, neither edge is a threefold level that lies clear of the other bands, so no split-off energy is given."]}, "run_times": {"this_property": ["r²SCAN single point, 2 runs (12 atoms): 12 s (48 k-points) and 18 s (144 k-points) on 4 vCPUs (AMD EPYC).", "r²SCAN single point with band energies (12 atoms, 48 k-points, bands at 66 k-points): 9 s on 16 vCPUs (AMD EPYC).", "r²SCAN single point with band energies (12 atoms, 48 k-points, bands at 44 k-points): 21 s on 4 vCPUs (AMD EPYC).", "r²SCAN+SOC single point with band energies (12 atoms, 48 k-points, with a search for the band edges over many further k-points): 17 s on 16 vCPUs (AMD EPYC).", "Together these used 10 vCPU-minutes."]}}